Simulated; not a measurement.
{"formula": "C14H24F4N4Ti", "space_group": "P-1", "property": "spin–orbit splittings at the band edges", "method": {"name": "r²SCAN with spin–orbit coupling", "program": "dft", "known_error": "In our tests on 11 semiconductors with no atom heavier than tellurium, r²SCAN's split-off energies were typically 5% under the measured ones (in Carrier and Wei, arXiv:cond-mat/0403409), while its gaps are usually too narrow, and its spin splittings have had only one test against measurement (Sakano et al., arXiv:1205.3005)."}, "notes": ["The bands, and so the gap, were made self-consistent with spin–orbit coupling, with no atom moved.", "The crystal has an inversion, which with time reversal keeps every level twofold, so no band's spins are split.", "Coordinates of k are in the reciprocal axes of the conventional cell.", "The remaining notes are on the crystal's structure and ground state.", "In a crystal of molecules, the gap in r²SCAN+rVV10 was typically 35 to 45% narrower than by G₀W₀ in our tests."], "values": {"r²SCAN_gap_without_the_coupling_eV": 2.56, "r²SCAN_gap_with_the_coupling_eV": 2.56, "valence_top_at": "near k = (−0.17, 0.04, 0.5)", "conduction_bottom_at": "zone-boundary point k = (0.5, −0.5, 0.5)", "valence_spin_splitting_meV": 0, "valence_spin_splitting_coefficient_α_eV_Å": 0, "conduction_spin_splitting_meV": 0, "conduction_spin_splitting_coefficient_α_eV_Å": 0}, "structure": {"cell": {"a": 7.898, "b": 8.205, "c": 7.924, "alpha": 115.83, "beta": 98.64, "gamma": 113.68}, "sites": [["N", "2i", 0.353, 0.4898, 0.1859], ["N", "2i", 0.486, 0.3324, 0.2505], ["H", "2i", 0.0478, 0.2686, 0.6114], ["H", "2i", 0.059, 0.4013, 0.0548], ["H", "2i", 0.1167, 0.5323, 0.6892], ["H", "2i", 0.0915, 0.3531, 0.4444], ["H", "2i", 0.1878, 0.0854, 0.6548], ["H", "2i", 0.2222, 0.6759, 0.2504], ["H", "2i", 0.2359, 0.5763, 0.0077], ["H", "2i", 0.372, 0.0454, 0.2299], ["H", "2i", 0.4103, 0.1642, 0.8356], ["H", "2i", 0.3758, 0.0516, 0.576], ["H", "2i", 0.4054, 0.8736, 0.8212], ["H", "2i", 0.3886, 0.7451, 0.568], ["Ti", "1a", 0, 0, 0], ["C", "2i", 0.1418, 0.4036, 0.6042], ["C", "2i", 0.2089, 0.5389, 0.1209], ["C", "2i", 0.305, 0.3051, 0.172], ["C", "2i", 0.3493, 0.1572, 0.6976], ["C", "2i", 0.3555, 0.4717, 0.6907], ["C", "2i", 0.4408, 0.3707, 0.7313], ["C", "2i", 0.517, 0.1791, 0.2731], ["F", "2i", 0.049, 0.9573, 0.2084], ["F", "2i", 0.1222, 0.8555, 0.882]], "relaxed_in": "r²SCAN+rVV10", "starting_structure": "a measured one from the Crystallography Open Database"}, "ground_state": {"method": "r²SCAN+rVV10", "program": "dft", "energy_above_hull_meV_per_atom": 143, "magnetic_order": "none"}, "notes_on_the_results": {"notes": ["Without the coupling, neither edge is a threefold level that lies clear of the other bands, so no split-off energy is given.", "The remaining notes are on the crystal's structure and ground state.", "Its volume ends 7% smaller than in the measured structure from which it began. The calculation leaves out thermal and zero-point expansion."]}, "run_times": {"this_property": ["r²SCAN single point, 2 runs (47 atoms): 16 s (120 k-points) and 17 s (3×3×3 k-mesh) on 16 vCPUs.", "r²SCAN single point with band energies, 2 runs (47 atoms, 3×3×3 k-mesh): 11 s (bands at 126 k-points) and 12 s (bands at 53 k-points) on 16 vCPUs (AMD EPYC).", "r²SCAN+SOC single point with band energies (47 atoms, 3×3×3 k-mesh, with a search for the band edges over many further k-points): 21 s on 16 vCPUs (AMD EPYC).", "Together these used 21 vCPU-minutes."]}}